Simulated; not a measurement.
{"material": "amorphous In₆₂Ga₂₂Zn₁₆ oxide", "family": "amorphous oxide semiconductors", "design": {"base": "In", "second": "Ga", "second_percent": 22, "third": "Zn", "third_percent": 16, "fourth": null, "fourth_percent": 0}, "nominal_atomic_percent": {"Ga": 9.09, "In": 25.62, "O": 58.68, "Zn": 6.61}, "method": "One cell of this glass, which learned potentials quenched from the melt and DFT then relaxed. One cell's values scatter about the glass's. Springs kept the hot anions from pairing. So fast a quench leaves more disorder than a real glass has, and the composition may really crystallise or unmix. VASP then calculated the cells in r²SCAN+rVV10 at one k-point, without spin. A cell counts as relaxed if no force is over 0.15 eV/Å. A learned potential proposes how the ions follow a strain or a field, and directions in which it slides are pinned. That can leave one cell's modulus a fifth too high. The moduli are Voigt's averages, an upper bound. Neighbours are counted within 1.32 times the cation's usual distance to its three nearest anions, and their means are over the cations. The mean bond length averages each kind of bond's median. The formation energy is from the elements' crystals and molecules, whose runs had their own cutoff and k-meshes, with no correction. The electrons' responses are plain r²SCAN's. ε∞ is from our DFT code, by perturbation theory on a 3×3×3 mesh, with the cells as VASP had relaxed them. The ions' part of κ is VASP's, with Born charges from a finite field at one k-point. The spectrum is VASP's, of independent electrons on a 3×3×3 mesh, with the empty bands raised by HSE06's shift. Tauc's line is fitted where α is 30,000 to 200,000 per cm, and no gap is given where it ends well below the cells' lowest transitions. The index is at 633 nm, from our DFT code's ε∞, with that spectrum's dispersion.", "check_against_measurements": {"summary": "Against measurements on dense films and bulk glasses of oxides and oxynitrides, this method's mean error, and its root-mean-square error in a change, were: density 1% low and 5% (45 cases); Young's modulus 18% low and 21% (29 cases); index 1% high and 3% (34 cases); dielectric constant κ 3% low and 37% (76 cases); Tauc gap 13% low and 23% (31 cases, and 1 with no value). Over amorphous materials of all sorts, they were 1% high and 2% for 50 bond lengths, and 1% high and 13% for 53 coordination numbers. No formation energy or thermal conductivity was compared. Those cases had ε∞ from VASP's finite field at one k-point, so the index and κ with our DFT code's ε∞ haven't been compared with measurements.", "properties": {"density": {"bar": "met", "least_change_taken_as_resolved": "12%"}, "Young's modulus": {"bar": "missed, with an error in a change of 21% (23% among films), against a bar of 11% and 64% for predicting no change", "least_change_taken_as_resolved": "26%"}, "refractive index": {"bar": "missed, with an error in a change of 4.1% among films, against a bar of 3.5% and 19% for predicting no change", "least_change_taken_as_resolved": "7%"}, "dielectric constant κ": {"bar": "missed, with an error in a change of 37% (45% among films), against a bar of 15% and 90% for predicting no change", "least_change_taken_as_resolved": "57%"}, "mean bond length": {"bar": "missed, with an error in a change of 2.7% among films, against a bar of 2% and 22% for predicting no change", "least_change_taken_as_resolved": "4%"}, "mean coordination number": {"bar": "missed, with an error in a change of 13% (15% among films), against a bar of 10% and 69% for predicting no change", "least_change_taken_as_resolved": "17%"}}}, "atoms_in_the_cell": {"Ga": 9, "In": 25, "O": 58, "Zn": 7}, "density_g_per_cm3": 6.372, "youngs_modulus_gpa": 89.222, "mean_coordination": 5.073, "mean_bond_length_angstrom": 2.084, "formation_energy_ev_per_atom": -1.794, "static_dielectric_constant": 16.111, "refractive_index": 2.133, "bulk_modulus_gpa": 75.2, "shear_modulus_gpa": 34.257, "electronic_dielectric_constant": 4.296, "hse06_gap_between_levels_at_gamma_ev": 2.303, "failures": [], "structure_from_the_learned_potential": {"cubic_cell_side_angstrom": 10.885, "positions_angstrom": {"Ga": [[1.184, 1.983, 6.739], [6.672, 4.817, 0.806], [9.215, 3.709, 4.068], [7.86, 0.133, 0.095], [0.771, 8.97, 2.306], [8.607, 8.865, 2.132], [9.071, 1.869, 6.668], [6.444, 0.148, 6.184], [3.019, 7.743, 7.983]], "In": [[9.064, 8.297, 9.574], [4.208, 5.85, 5.691], [10.22, 0.672, 4.135], [9.487, 6.314, 6.227], [5.672, 7.919, 0.447], [6.944, 6.297, 3.628], [7.213, 2.657, 9.398], [4.295, 3.732, 3.219], [5.029, 1.616, 1.104], [5.772, 9.813, 8.754], [9.7, 5.076, 9.248], [3.921, 2.191, 8.575], [2.467, 0.659, 3.545], [6.606, 3.827, 6.457], [1.783, 3.361, 0.367], [10.788, 0.794, 9.758], [7.071, 0.881, 3.372], [1.233, 4.106, 4.415], [4.707, 9.19, 3.531], [0.099, 9.961, 6.984], [2.941, 10.38, 0.134], [2.912, 6.627, 2.396], [10.354, 5.865, 1.625], [9.097, 3.1, 1.211], [3.294, 10.382, 6.739]], "O": [[2.672, 6.577, 9.332], [2.648, 3.842, 9.256], [3.743, 10.84, 2.025], [5.525, 5.902, 10.572], [1.9, 9.196, 7.75], [2.393, 1.085, 7.822], [0.004, 5.749, 4.746], [10.792, 5.192, 7.577], [5.559, 3.365, 8.332], [8.716, 10.142, 3.472], [3.385, 10.168, 4.746], [1.479, 8.916, 0.59], [8.316, 3.241, 7.683], [7.304, 1.73, 5.722], [5.951, 5.95, 7.082], [4.244, 8.033, 1.896], [1.859, 8.059, 3.496], [1.501, 1.235, 0.028], [10.456, 8.298, 5.89], [7.09, 7.847, 2.103], [10.551, 4.016, 2.783], [8.003, 4.729, 4.938], [7.085, 0.495, 9.363], [10.202, 9.889, 8.903], [6.944, 8.201, 9.691], [6.19, 10.279, 4.506], [10.185, 2.627, 5.261], [8.331, 5.064, 1.797], [1.589, 5.731, 1.1], [4.531, 8.58, 7.33], [5.227, 7.348, 4.595], [8.761, 2.098, 3.068], [7.128, 9.5, 6.981], [4.344, 9.081, 10.119], [1.103, 0.544, 5.515], [2.97, 5.299, 3.931], [4.292, 0.967, 10.195], [5.044, 0.512, 7.336], [10.639, 3.93, 10.875], [10.153, 7.852, 2.374], [2.325, 2.674, 3.332], [10.597, 1.652, 7.842], [1.978, 3.548, 6.304], [9.086, 1.54, 10.731], [5.674, 5.191, 2.392], [6.635, 0.12, 1.427], [3.763, 3.552, 0.993], [5.352, 1.991, 3.117], [9.337, 0.061, 6.003], [8.921, 9.566, 0.447], [7.778, 4.736, 9.961], [0.652, 10.754, 2.762], [6.768, 2.923, 0.613], [4.998, 4.032, 5.214], [8.627, 6.749, 8.143], [7.949, 7.389, 5.133], [2.48, 6.562, 6.572], [10.276, 6.788, 10.492]], "Zn": [[6.28, 7.812, 6.334], [8.585, 9.195, 5.305], [1.121, 7.325, 5.124], [6.773, 6.195, 8.846], [3.885, 5.089, 10.071], [1.335, 7.217, 10.54], [1.777, 4.928, 7.749]]}}, "structure_relaxed_by_dft": {"cubic_cell_side_angstrom": 10.837, "positions_angstrom": {"Ga": [[1.204, 1.997, 6.73], [6.626, 4.793, 0.826], [9.192, 3.758, 4.036], [7.835, 0.107, 0.075], [0.756, 8.923, 2.285], [8.552, 8.83, 2.118], [9.053, 1.913, 6.645], [6.448, 0.173, 6.173], [3.041, 7.729, 7.999]], "In": [[9.023, 8.249, 9.503], [4.174, 5.829, 5.677], [10.193, 0.716, 4.096], [9.43, 6.3, 6.186], [5.617, 7.889, 0.423], [6.919, 6.268, 3.607], [7.19, 2.642, 9.379], [4.267, 3.699, 3.222], [4.992, 1.576, 1.096], [5.72, 9.793, 8.713], [9.641, 5.01, 9.167], [3.902, 2.172, 8.538], [2.484, 0.651, 3.51], [6.57, 3.834, 6.452], [1.747, 3.329, 0.409], [10.75, 0.787, 9.711], [7.052, 0.88, 3.346], [1.222, 4.082, 4.423], [4.741, 9.137, 3.496], [0.117, 9.923, 6.939], [2.904, 10.305, 0.089], [2.919, 6.58, 2.377], [10.307, 5.84, 1.618], [9.039, 3.09, 1.202], [3.274, 10.339, 6.684]], "O": [[2.653, 6.469, 9.27], [2.608, 3.771, 9.243], [3.725, 10.776, 1.972], [5.487, 5.875, 10.527], [1.901, 9.17, 7.763], [2.362, 1.047, 7.832], [10.793, 5.713, 4.672], [10.756, 5.18, 7.51], [5.534, 3.373, 8.334], [8.701, 10.129, 3.436], [3.401, 10.107, 4.699], [1.448, 8.85, 0.558], [8.303, 3.291, 7.687], [7.287, 1.775, 5.723], [5.902, 5.931, 7.062], [4.197, 8.022, 1.857], [1.852, 8.007, 3.467], [1.502, 1.209, 0.048], [10.419, 8.257, 5.867], [7.011, 7.841, 2.103], [10.535, 3.974, 2.722], [7.955, 4.729, 4.945], [7.069, 0.497, 9.288], [10.132, 9.859, 8.835], [6.901, 8.195, 9.655], [6.207, 10.225, 4.5], [10.184, 2.668, 5.236], [8.271, 5.064, 1.875], [1.59, 5.669, 1.093], [4.533, 8.56, 7.266], [5.201, 7.303, 4.564], [8.717, 2.119, 3.069], [7.131, 9.475, 6.977], [4.237, 8.957, 9.984], [1.138, 0.558, 5.487], [2.942, 5.275, 3.929], [4.319, 0.893, 10.113], [5.009, 0.549, 7.281], [10.572, 3.889, 10.798], [10.087, 7.803, 2.378], [2.295, 2.664, 3.297], [10.555, 1.697, 7.827], [2.028, 3.555, 6.301], [9.046, 1.528, 10.682], [5.603, 5.177, 2.393], [6.602, 0.078, 1.412], [3.759, 3.512, 0.976], [5.303, 1.944, 3.123], [9.321, 0.102, 5.963], [8.918, 9.507, 0.428], [7.748, 4.711, 9.98], [0.66, 10.711, 2.738], [6.731, 2.89, 0.65], [4.96, 3.997, 5.21], [8.56, 6.699, 8.099], [7.913, 7.383, 5.093], [2.464, 6.578, 6.547], [10.212, 6.727, 10.433]], "Zn": [[6.267, 7.794, 6.307], [8.546, 9.188, 5.268], [1.134, 7.279, 5.109], [6.715, 6.166, 8.826], [3.864, 4.987, 10.089], [1.317, 7.145, 10.47], [1.792, 4.952, 7.767]]}}, "run_times": ["r²SCAN response to a field in our DFT code, 4 runs (97 to 99 atoms): 26 to 32 s each on one H100."]}